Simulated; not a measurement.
{"formula": "La3CuN3", "space_group": "P4/mmm", "property": "relaxed structure and formation energy", "method": {"name": "r²SCAN", "program": "dft", "known_error": "On compounds other than oxides and halides in our tests, it missed measured formation enthalpies by 0.06 eV per atom and volumes by 1.6% on average. Its competing phases and elements may have used any of our builds. Put on one zero, their energies agreed within 0.13 meV per atom in nine of ten, but about one magnetic run in fifty ended in another state."}, "notes": ["A learned potential took the relaxation's first steps, and DFT finished it. No distortion of lower symmetry was looked for, except any that an order of spins or orbitals brings, so the crystal may be unstable against one.", "The hull is built from a list of measured and predicted phases of these elements, in the same method. Most of those were relaxed by a learned potential and then loosely by DFT, which in a few left the potential's cell as it was.", "In our tests the cohesive energies of 22 transition metals missed by 0.4 eV per atom on average, and a compound carries its elements' errors in proportion.", "The states at the Fermi level are averaged over about 0.1 eV.", "A label such as La1 counts that element's sites, in the structure's order.", "The formation energy is relative to double hcp La, fcc Cu and N₂ molecules.", "Our list of phases has no other structure of this formula, so none was compared."], "values": {"formation_energy_eV_per_atom": -1.284, "energy_above_hull_meV_per_atom": 28, "cohesive_energy_eV_per_atom": 5.58, "band_gap_eV": 0.0, "states_at_fermi_level_per_eV_per_atom": 0.2, "unenhanced_sommerfeld_coefficient_mJ_per_K2_per_mol_of_atoms": 0.47, "density_g_per_cm3": 6.99, "volume_Å3_per_atom": 17.73, "magnetic_order": "none", "dimensions_of_bonding": 3, "is_polar": false, "nearest_neighbours_Å": {"Cu–N": 1.87, "La–N": 2.49}, "neighbours": {"La1": "6 N (2 at 2.49 and 4 at 2.67 Å) and 12 La (8 at 3.67 and 4 at 3.77 Å) [LaN₆ octahedron]", "La2": "5 N (1 at 2.53 and 4 at 2.67 Å), 4 Cu at 3.24 Å and 9 La (5 at 3.67 and 4 at 3.77 Å)", "Cu": "2 N at 1.87 Å (180° apart) and 8 La at 3.24 Å", "N1": "6 La (2 at 2.53 and 4 at 2.67 Å)", "N2": "1 Cu at 1.87 Å and 5 La (1 at 2.49 and 4 at 2.67 Å)"}, "shortest_distances_of_other_pairs_Å": {"Cu–Cu": 3.77}, "lowest_mixture_of_other_formulas": [{"formula": "LaN", "space_group": "I4mm", "share_of_atoms": 0.857, "formation_energy_eV_per_atom": -1.531, "structure_is_from": "our own calculations"}, {"formula": "Cu", "share_of_atoms": 0.143}], "energy_above_that_mixture_meV_per_atom": 28}, "structure": {"cell": {"a": 3.771, "c": 8.725}, "sites": [["La", "1a", 0, 0, 0], ["La", "2h", 0.5, 0.5, 0.2898], ["Cu", "1b", 0, 0, 0.5], ["N", "1c", 0.5, 0.5, 0], ["N", "2g", 0, 0, 0.2854]], "relaxed_in": "r²SCAN", "before_relaxation": {"source": "a calculated one from the Alexandria database", "space_group": "P4/mmm", "cell": {"a": 3.775, "c": 8.759}, "sites": [["La", "1a", 0, 0, 0], ["La", "2h", 0.5, 0.5, 0.2872], ["Cu", "1b", 0, 0, 0.5], ["N", "1c", 0.5, 0.5, 0], ["N", "2g", 0, 0, 0.2839]]}}, "notes_on_the_results": {"notes": ["Through its 6 N, La1 shares edges with 12 La, and corners with 4 La (La–N–La 180°). Through its 5 N, La2 shares edges with 8 La, and corners with 5 La (La–N–La 178 to 180°). That count leaves out Cu.", "The LaN in the mixture lies 12 meV per atom below a measured form, which is in space group Fm-3m (COD 1537959).", "The relaxed crystal is itself among the listed phases, one from Alexandria.", "No lower state came from starting with parallel spins."]}, "run_times": {"relaxation_and_ground_state": ["The learned potential PET-MAD, first guess at the structure, which DFT may not use (7 atoms): 14 s on 4 vCPUs (Intel Xeon).", "r²SCAN single point, 5 runs (7 atoms): from 8 s (256 k-points, light settings) to 12 s (648 k-points) on 4 vCPUs (AMD EPYC), summing to 51 s.", "r²SCAN relaxation (7 atoms, 294 k-points, 5 steps): 17 s on 4 vCPUs (AMD EPYC).", "r²SCAN relaxation (7 atoms, 648 k-points, 5 steps): 11 s on 16 vCPUs (AMD EPYC).", "r²SCAN single point with band energies (7 atoms, 384 k-points, bands at 178 k-points): 15 s on 4 vCPUs (AMD EPYC).", "Together these used 9.4 vCPU-minutes."]}}